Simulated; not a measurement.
{"formula": "Y3RuN", "space_group": "Cmcm", "property": "plasma frequency and Fermi velocity", "method": {"name": "r²SCAN", "program": "The DFT code and BoltzTraP2 26.3.1", "known_error": "In our tests on 28 metals, its plasma frequencies missed the measured ones by 13% in the median and were mostly too high, most of all in the magnets Fe and FeSn, at 1.7 and 2.6 times the measured."}, "notes": ["BoltzTraP2 interpolated the bands from 460 irreducible k-points. The sums over the Fermi surface are at 300 K, without spin–orbit coupling. The plasma frequency is Drude's, unscreened. All electrons are taken to have one mean free path λ, which isn't calculated. Correlations that make electrons heavier are left out.", "These are the figures of the magnetic order that is given, and can change much with that order."], "caution": "The crystal's structure or ground state is in some doubt; see the notes after the results.", "values": {"plasma_frequency_eV": 2.28, "rms_fermi_velocity_1e5_m_per_s": 3.14, "resistivity_times_mean_free_path_1e-16_ohm_m2": 31.4, "lowest_plasma_frequency_eV": 1.4, "highest_plasma_frequency_eV": 2.79, "resistivity_times_mean_free_path_along_best_axis_1e-16_ohm_m2": 23.0, "resistivity_times_mean_free_path_along_worst_axis_1e-16_ohm_m2": 83.7, "spin_polarisation_of_current_percent": -1}, "structure": {"cell": {"a": 3.548, "b": 12.484, "c": 9.083}, "sites": [["Y", "4c", 0, 0.0612, 0.25], ["Y", "8f", 0, 0.3683, 0.0545], ["Ru", "4c", 0, 0.7361, 0.25], ["N", "4a", 0, 0, 0]], "relaxed_in": "r²SCAN", "starting_structure": "a calculated one from the Alexandria database"}, "ground_state": {"method": "r²SCAN", "program": "dft", "energy_above_hull_meV_per_atom": 112, "magnetic_order": "ferromagnetic", "kind_of_order_is_decided_in_this_method": false}, "notes_on_the_results": {"notes": ["The plasma frequency is 2.79 eV along c, 2.41 along a and 1.40 along b, with a root mean square of 2.28.", "The resistivity times λ is 23.0 × 10⁻¹⁶ Ω m² along c, 25.0 along a and 83.7 along b, with a harmonic mean of 31.4.", "The mean plasma frequency is 1.61 eV for the majority spin and 1.62 eV for the minority spin, which add in squares. In these sums the two spins have 0.13 and 0.28 states per eV and atom, with root-mean-square velocities of 3.94 and 2.70 × 10⁵ m/s. With one relaxation time, the current's spin polarisation is 1%, in favour of the minority spin.", "The remaining notes are on the crystal's structure and ground state.", "The magnetic order is undecided, since a rougher run with opposed spins, which are slight within the atomic spheres, ended near or below parallel spins and wasn't followed up. DFT often gives a metal weak moments that the real one lacks, so this one's may not be real."]}, "run_times": {"this_property": ["r²SCAN single point with band energies, 5 runs (10 atoms, 432 k-points, spin-polarised): from 23 s (bands at 320 k-points) to 52 s (bands at 460 k-points) on 16 vCPUs, summing to 2.9 min.", "BoltzTraP2, band interpolation and Boltzmann transport, 3 runs (10 atoms, 12 bands): from 3 s (88 irreducible k-points) to 5 s (460 irreducible k-points) on 4 vCPUs (AMD EPYC), summing to 12 s.", "Together these used 48 vCPU-minutes."]}}